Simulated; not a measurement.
{"formula": "BaSb", "space_group": "P-62m", "property": "dielectric response", "method": {"name": "r²SCAN perturbation theory for the field, and r²SCAN+rVV10 finite displacements for the vibrations, at 0 K", "program": "dft", "known_error": "In our tests against measurements, in r²SCAN, electronic permittivities of main-group and closed-shell compounds were typically 4% too high (65 crystals), and static ones under 20 were 4% off (85, mostly measured at room temperature)."}, "notes": ["In our tests on crystals that have gaps under 1.5 eV and no Pb or Bi, the electronic permittivity was up to 40% off.", "The indices and the reflectance, at normal incidence, hold well below the gap and above the vibrations, and the polarisability is by Clausius and Mossotti's relation. A single permittivity is a mean over directions, and the single index and the reflectance follow from the mean electronic permittivity. The principal indices are listed lowest first, and the birefringence is their spread.", "Tensors have x along a and y in the plane of a and b, and a Born tensor is that of the atom at its site's listed position, with a row for each direction of the field. An element's sites are numbered in the structure's order.", "The listed frequencies are harmonic, at Γ and transverse, with each degenerate set given once. Stability away from Γ wasn't calculated.", "The static permittivity is for a cell that keeps its shape, so it leaves out any part from a piezoelectric strain.", "The values leave out spin–orbit coupling.", "The remaining notes are on the crystal's structure and ground state.", "With spin–orbit coupling a gap in r²SCAN+rVV10 is usually too narrow, so it needn't be nearer the real one than the gap without."], "caution": "Some of these results are doubtful; see the notes after them.", "values": {"static_permittivity": 12.5, "electronic_permittivity": 8.31, "ionic_permittivity": 4.23, "refractive_index": 2.88, "principal_refractive_indices": [2.565, 2.565, 3.433], "birefringence": 0.868, "reflectance_below_the_gap": 0.235, "electronic_polarisability_Å3_per_formula_unit": 14.5, "static_permittivity_tensor": [[9.89, 0, 0], [0, 9.89, 0], [0, 0, 17.9]], "electronic_permittivity_tensor": [[6.58, 0, 0], [0, 6.58, 0], [0, 0, 11.8]], "born_charges_e": [{"site": "Ba1", "mean": 2.06, "tensor": [[2.19, 0, 0], [0, 2.07, 0], [0, 0, 1.91]]}, {"site": "Ba2", "mean": 2.33, "tensor": [[2.17, 0, 0], [0, 2.23, 0], [0, 0, 2.6]]}, {"site": "Sb1", "mean": -2.18, "tensor": [[-2.17, 0, 0], [0, -2.17, 0], [0, 0, -2.21]]}, {"site": "Sb2", "mean": -2.2, "tensor": [[-2.16, 0.02, 0], [-0.02, -2.16, 0], [0, 0, -2.27]]}], "infrared_active_frequencies_cm-1": [66, 67, 70, 85, 87, 101, 105, 112, 116], "permittivity_that_each_adds": [0.02, 0.0, 0.01, 0.16, 2.0, 0.01, 0.04, 0.74, 1.25], "other_optical_frequencies_cm-1": [57, 63, 64, 68, 72, 77, 90, 97, 105, 106, 145, 145, 168], "highest_polar_longitudinal_frequency_cm-1": 139}, "structure": {"cell": {"a": 9.282, "c": 6.895}, "sites": [["Ba", "3f", 0.3137, 0, 0], ["Ba", "3g", 0.6482, 0, 0.5], ["Sb", "2e", 0, 0, 0.2925], ["Sb", "4h", "1/3", "2/3", 0.2125]], "relaxed_in": "r²SCAN+rVV10", "starting_structure": "a calculated one from the Open Quantum Materials Database"}, "ground_state": {"method": "r²SCAN+rVV10", "program": "dft", "energy_above_hull_meV_per_atom": 2, "magnetic_order": "none"}, "notes_on_the_results": {"notes": ["The least direct gap is only 0.81 eV in r²SCAN+rVV10, whose gaps are usually too narrow, so the electronic permittivity and the figures that grow with it may be too large. In our tests r²SCAN's ε∞ was 7% above measurement in GaAs, but 29% in Cu₂O, whose band edge has d states.", "Of the 4.23 that the ions add to the mean permittivity, 2.00 comes from the vibration at 87 cm⁻¹ (kinetic energy 51% Sb and 49% Ba), 1.25 from that at 116 cm⁻¹ (52% Ba and 48% Sb) and 0.74 from that at 112 cm⁻¹ (50% Sb and 50% Ba). The lowest vibration that adds 0.1 or more is at 85 cm⁻¹ (92% Ba), and adds 0.16. The polar vibrations' mean frequency, weighted by what each adds and taken over inverse squares, is 97 cm⁻¹.", "The lowest optical vibration's kinetic energy is 51% Ba and 49% Sb, and the highest one's 96% Sb.", "The remaining notes are on the crystal's structure and ground state.", "In r²SCAN+rVV10, a gap as narrow as this crystal's is often half the real one, or less."]}, "run_times": {"this_property": ["r²SCAN+rVV10 finite-difference Γ-point phonons with their ground state (12 atoms, 80 k-points): 84 s on 16 vCPUs (AMD EPYC).", "r²SCAN DFPT permittivity and Born charges with their ground state (12 atoms, 80 k-points, 112-point k-mesh for the density and further k-points of its own for the field's response): 2.2 min on 16 vCPUs (AMD EPYC).", "Together these used 58 vCPU-minutes."]}}